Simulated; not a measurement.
{"formula": "AgIn3P2Te2", "space_group": "P-4m2", "property": "point defect", "of": {"defect": "Mg on In's site", "site": ["In", "1d", 0, 0, 0.5]}, "method": {"name": "r²SCAN+rVV10 supercell at one k-point, searched from several starting structures in PBEsol, corrected for its size, and set against HSE06's band edges", "program": "VASP 6.6.1, with our DFT code for the band edges and the permittivity, and pydefect 0.10.1 for the correction", "known_error": "Twenty-four acceptors' levels were 0.26 eV from measured ones on average, and mostly too deep; formation energies were 0.5 eV off for Schottky and Frenkel pairs, nearly all in halides, and a like calculation of neutral oxygen vacancies was 0.8 eV off."}, "notes": ["Charges from +1 to −1 were calculated, in a supercell of 48 atoms whose images lie 9.6 Å apart. There, at one mean-value k-point, away from Γ, VASP relaxed eleven defect structures with PBEsol, and then, with r²SCAN+rVV10, the best at each charge that the defect held. A relaxation stops, often at its first step in the second functional, once it is predicted to gain under 4 meV more in the first or 8 meV in the second, and that gain is counted. One that runs out of steps may have up to 50 meV left. The size correction (after Kumagai and Oba) uses a static permittivity of 11.1 to 11.6 by axis, from our DFT code's perturbation theory with r²SCAN. That functional gives this crystal a direct gap of only 0.35 eV, so the permittivity is a rough one, from a coarse k-mesh that avoids the points of high symmetry. Of two sites it is on the one that is lowest at a charge of −1, by 0.02 eV in PBEsol. Its other charges were started only there, and on another site its levels may differ.", "Only the nearest neighbours are listed, so longer bonds may be left out.", "The remaining notes are on the crystal's structure and ground state.", "The ground state's two gaps alone don't show whether spin–orbit coupling has inverted the bands.", "r²SCAN+rVV10 puts Cu's and Ag's filled d levels too high, so such a compound's gap is typically 0.6 to 1.1 eV too narrow, and can close.", "With spin–orbit coupling a gap in r²SCAN+rVV10 is usually too narrow, unless the bands are inverted, so it needn't be nearer the real one than the gap without."], "caution": "Some of these results are doubtful; see the notes after them.", "values": {"host_band_gap_eV": 0.72, "stable_charges": [0, -1], "transition_levels": [{"charges": "0/-1", "above_valence_band_eV": 0.05, "below_conduction_band_eV": 0.68, "kind": "shallow acceptor"}], "formation_energy_with_fermi_level_at_valence_band_top_eV": {"0": 0.82, "-1": 0.87}, "formation_energy_with_fermi_level_in_mid_gap_eV": 0.51, "growth_for_these_energies": {"favours_the_defect": "most", "chemical_potentials_from_elements_at_0_K_eV": {"Mg": -1.73, "In": -0.64}, "in_equilibrium_with": ["the phases into which the crystal would decompose, in its place", "elemental Ag", "solid InP from the Materials Project", "solid AgInTe₂ from the Materials Project", "solid MgP₄ from the Materials Project", "solid MgTe from the Materials Project"]}}, "structure": {"cell": {"a": 4.301, "c": 12.629}, "sites": [["Ag", "1a", 0, 0, 0], ["In", "1d", 0, 0, 0.5], ["In", "2f", 0.5, 0.5, 0.2755], ["P", "2g", 0, 0.5, 0.3877], ["Te", "2g", 0, 0.5, 0.8642]], "relaxed_in": "r²SCAN+rVV10", "starting_structure": "a calculated one, made by putting other elements into a structure from the Materials Project or the Crystallography Open Database and relaxing it with the learned potential PET-OMat"}, "ground_state": {"method": "r²SCAN+rVV10", "program": "our DFT code", "energy_above_hull_meV_per_atom": 25, "magnetic_order": "none"}, "notes_on_the_results": {"notes": ["Aligned by the mean electrostatic potential, HSE06's valence-band top lies 0.27 eV below r²SCAN+rVV10's, and its conduction-band bottom 0.14 eV above r²SCAN+rVV10's, whose gap is 0.32 eV with the supercell's settings. These values leave out spin–orbit coupling, which narrows the ground state's gap by 0.12 eV. Unless it is said below, a deep level stays put while those edges move, so its depth changes by that edge's shift.", "The level (0/−1) is shallow: no deeper state of its hole was found by a search that began in PBEsol, and a hydrogen-like model with a calculated band mass of 0.47 free-electron masses binds it by roughly 0.049 eV.", "At a charge of −1, it has 4 P at 2.53 Å, where In had 4 P at 2.58 Å.", "These energies put the crystal 25 meV per atom above its competing phases of other formulas, which is within the functional's error, so it is taken as level with them, which narrows the chemical potentials' range or fixes them.", "With the Fermi level at the valence-band top, the formation energy is 2.95 eV at a charge of +1. By these runs that charge is never stable, and in a larger cell the defect may not keep it."]}, "run_times": {"this_property": ["Our DFT code, r²SCAN single point, 2 runs (8 atoms): 6 s (36 k-points) and 9 s (144 k-points) on 4 vCPUs (AMD EPYC 9R45).", "Our DFT code, r²SCAN single point with band energies, 4 runs (8 atoms): from 10 s (100 k-points, bands at 3 k-points) to 29 s (100 k-points, bands at 78 k-points) on 4 vCPUs (Intel Xeon), summing to 65 s.", "Our DFT code, HSE06 single point with band energies (8 atoms, 147 k-points, bands at 4 k-points): 2.3 min on 16 vCPUs (AMD EPYC).", "Our DFT code, HSE06 single point (8 atoms, 147 k-points): 84 s on 16 vCPUs (Intel Xeon).", "Our DFT code, r²SCAN DFPT permittivity and Born charges with their ground state (8 atoms, 36 k-points): 3.2 min on 4 vCPUs (Intel Xeon 6975P-C).", "Our DFT code, r²SCAN DFPT Γ-point phonons with their ground state (8 atoms, 36 k-points): 26 min on 4 vCPUs (Intel Xeon Platinum 8375C).", "pydefect, finite-size charge corrections, 10 runs: 2 s each on 4 vCPUs (Intel Xeon), summing to 20 s.", "Its runs, timed or not, include those on the perfect crystal, and any on an element, but not those behind its hull of competing phases."]}}